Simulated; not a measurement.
{"fragment": "SiH", "formula": "SiH", "face": "Mo₅Si₃(110)", "about": "Part of a network of reactions for the thermal atomic layer deposition of Mo5Si3 on itself. The slab was cut from the crystal at rev-vdW-DF2's lattice (a = 9.661, c = 4.905 Å), and is 6.8 Å thick, with its lowest 39% of atoms held and Si outermost. In rev-vdW-DF2 it had the lowest surface energy of 18 endings of 3 low-index faces that aren't polar, each in its smallest cell, at chemical potentials midway between those of the film's equilibria with its two neighbouring solids. In rev-vdW-DF2's tests of this slab with Cl, CO and an adatom, a finer k-mesh than the energies' moved an energy of adsorption by up to 0.01 eV (0.7%), a wider cell (where the site was the same) by 0.010 eV (0.5%), and more held layers by 0.11 eV (5.8%), where the percentages are of those energies' mean size.", "method": "Plane-wave PAW DFT. rev-vdW-DF2 made the structures and vibrations, from starts that learned potentials proposed, and r²SCAN+rVV10, optB88-vdW and RPBE are single points on those structures. optB88-vdW is close kin to rev-vdW-DF2, so their agreement shows little, and RPBE has no dispersion, so it binds large fragments too weakly. A star marks what is adsorbed. Each fragment is alone in its cell on a clean face, where a film that grows is crowded and rough. Energies are electronic, with no zero-point energy unless they say so. The slab is Mo30Si24, with its lowest 21 atoms held, in a cell of 1.01 nm² by 22.5 Å, with a dipole correction. Its k-mesh is 2×2 shifted for structures and 3×3 for energies, which are extrapolated from a Gaussian smearing of 0.2 eV. Each energy had a search for lower electronic states. rev-vdW-DF2's also tested for a magnet, and the other methods have spin only where it found one. Free molecules and solids were relaxed in rev-vdW-DF2 too, in cells and meshes of their own, and each method has one cutoff for them and the slab. Atoms count as bonded within 1.22 times the sum of their covalent radii plus 0.1 Å, and hollows of different stacking aren't told apart. Wavenumbers are with the slab held still, so by the reduced mass the stretch of a bond to one of its atoms is too low, by up to about half where that atom is much the lighter.", "search": "The learned potential PET-MAD relaxed 32 starts, which were made by docking it at random sites. It then tried 16 changes to the lowest. Another learned potential relaxed 48 more starts. DFT relaxed 5 of the proposed structures.", "known_errors": ["Against 9 binding energies of H, O and small molecules on Ru, Rh and Ir, derived from measurements, the mean absolute error was 0.33 eV (29% of the mean size) in rev-vdW-DF2, 0.49 (43%) in r²SCAN+rVV10, 0.33 (29%) in optB88-vdW and 0.29 (25%) in RPBE. In rev-vdW-DF2, all of them were too strong. RPBE's error is mostly that of NH₃ and two alkanes, which it binds too weakly or not at all. In rev-vdW-DF2, 7 differences between them of over 0.2 eV (0.61 on average) were 25% off, and 100% had the right sign. So rev-vdW-DF2 missed our pass mark (0.2 eV and 25%, with differences under 50% off and 85% right in sign). Trends between faces are barely tested. No measured case had a halogen, a precursor or a large ligand, or was on Mo or a compound.", "A random 75 early fragments were searched again, about three times as hard and from another seed. In rev-vdW-DF2 that found a state over 0.1 eV lower (3% of a mean formation energy) in 6 of them, by at most 0.8 eV. The larger ones among them had had about 50 to 65 starts on PET-MAD, where later ones have 112."], "first_starts_that_became_something_else_on_PET-MAD": {"H* + Si*": 2}, "formation_energy_eV": {"reaction": "SiH4(g) → SiH* + 1.5 H2(g)", "rev-vdW-DF2": -0.55, "r²SCAN+rVV10": -0.55, "optB88-vdW": -0.45, "RPBE": -0.2, "range": "0.35 eV, 80% of their mean size (0.10 eV without RPBE)", "signs": "agree"}, "in_rev-vdW-DF2": {"bonded": "Si to 2 Mo and 1 Si", "bonds_to_the_slab_Å": {"Si1–Mo(s)": [2.44, 2.44], "Si1–Si(s)": [2.52]}, "own_bonds_Å": {"Si1–H2": 1.5}, "bader_charge_e": -0.05, "bader_charges_e": {"Si1": 0.56, "H2": -0.61}, "work_function_eV": {"clean": 4.92, "with_it": 4.75}, "d_band_centre_of_the_bonded_atoms_when_clean_eV": -0.32, "largest_move_of_a_slab_atom_Å": 0.16, "wavenumbers_cm-1": "138 232 360 423 484 2100", "poses_and_their_eV_above_it_on_the_structures_mesh": [["Si to 2 Mo and 1 Si", 0.0], ["Si to 1 Mo and 2 Si", 0.25], ["Si to 2 Mo and 1 Si; H to 1 Mo", 0.27], ["Si to 3 Mo and 3 Si", 0.44]], "structure_Å": "Si1 0.00 0.00 0.93; H2 -0.49 0.45 2.27; Si(s) -1.29 1.20 -0.88; Mo(s) 1.54 0.53 -0.88; Mo(s) -0.42 -1.58 -0.88"}, "run_times": ["a search for a fragment's poses with the learned potential PET-MAD (56 atoms): 101 s on 16 vCPUs (Intel Xeon).", "relaxations with a learned potential, and not DFT (56 atoms): 4 s on one shared H100.", "rev-vdW-DF2 relaxation of a slab, 6 runs (54 to 56 atoms): 20 to 155 s each on 16 vCPUs (AMD EPYC, Intel Xeon).", "rev-vdW-DF2 single point on a slab, with a search for lower electronic states, 3 runs (54 to 56 atoms): 14 to 181 s each on 16 vCPUs (AMD EPYC, Intel Xeon).", "r²SCAN+rVV10 single point on a slab, with a search for lower electronic states, 2 runs (54 to 56 atoms): 68 to 105 s each on 16 vCPUs (AMD EPYC, Intel Xeon).", "optB88-vdW single point on a slab, with a search for lower electronic states, 2 runs (54 to 56 atoms): 19 to 22 s each on 16 vCPUs (AMD EPYC).", "RPBE single point on a slab, with a search for lower electronic states, 2 runs (54 to 56 atoms): 16 to 17 s each on 16 vCPUs (AMD EPYC).", "rev-vdW-DF2 force constants of an adsorbate by finite differences in the DFT code (56 atoms): 147 s on 16 vCPUs (Intel Xeon)."]}